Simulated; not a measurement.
{"material": "amorphous Si₄₁H₂₉N₂₅C₅ at 1.886 g/cm³", "family": "covalent amorphous films", "design": {"base": "Si", "second": "N", "second_percent": 25, "third": "H", "third_percent": 29, "fourth": "C", "fourth_percent": 5, "packing": 76}, "nominal_atomic_percent": {"C": 5.0, "H": 29.0, "N": 25.0, "Si": 41.0}, "method": "One cell of this glass, which learned potentials quenched from the melt and DFT then relaxed. One cell's values scatter about the glass's. Springs hindered gas molecules from forming while it was hot, and where there is Si they also hinder any O from bonding to C or H. The density is an input. So fast a quench leaves far more dangling bonds than a real film has, and the composition may really crystallise or unmix. VASP then calculated the cells in r²SCAN+rVV10 at one k-point, without spin. A cell counts as relaxed if no force is over 0.15 eV/Å. A learned potential proposes how the ions follow a strain or a field, and directions in which it slides are pinned. That can leave one cell's modulus a fifth too high. The moduli are Voigt's averages, an upper bound. Neighbours are counted within 0.4 Å of the sum of their covalent radii but not across four-membered rings, and their means are over the atoms other than hydrogen. The mean bond length averages each kind of bond's median, and leaves out bonds to hydrogen. The formation energy is from the elements' crystals and molecules, whose runs had their own cutoff and k-meshes, with no correction. The electrons' responses are plain r²SCAN's. The spectrum is of independent electrons on a finer mesh, with the empty bands raised by HSE06's shift. The index is at 633 nm, from ε∞ in a finite field, with that spectrum's dispersion. A defect's absorption can pull a cell's index below √ε∞.", "check_against_measurements": {"summary": "Against measurements on deposited films, at their measured densities, this method's mean error, and its root-mean-square error in a change, were: Young's modulus 15% high and 31% (9 cases, and 4 with no value); index 31% high and 76% (10 cases, and 7 with no value); dielectric constant κ 4% low and 23% (13 cases, and 1 with no value). Over amorphous materials of all sorts, they were 1% high and 2% for 50 bond lengths, and 1% high and 13% for 53 coordination numbers. The index did no better than predicting no change. No formation energy or thermal conductivity was compared.", "properties": {"Young's modulus": {"bar": "missed, with an error in a change of 31%, against a bar of 22% and 143% for predicting no change", "least_change_taken_as_resolved": "37%"}, "dielectric constant κ": {"bar": "missed, with an error in a change of 23%, against a bar of 15% and 40% for predicting no change", "least_change_taken_as_resolved": "27%"}, "mean bond length": {"bar": "missed, with an error in a change of 2.7% among films, against a bar of 2% and 22% for predicting no change", "least_change_taken_as_resolved": "4%"}, "mean coordination number": {"bar": "missed, with an error in a change of 13% (15% among films), against a bar of 10% and 69% for predicting no change", "least_change_taken_as_resolved": "17%"}}, "failed": {"refractive index": "an error in a change of 76%, against a bar of 3.5% and 18% for predicting no change"}}, "atoms_in_the_cell": {"C": 7, "H": 37, "N": 31, "Si": 52}, "density_g_per_cm3": 1.886, "youngs_modulus_gpa": 84.426, "mean_coordination": 3.633, "mean_bond_length_angstrom": 1.875, "formation_energy_ev_per_atom": -0.391, "pressure_gpa": -1.705, "static_dielectric_constant": 6.167, "refractive_index": 2.104, "bulk_modulus_gpa": 52.661, "shear_modulus_gpa": 34.242, "electronic_dielectric_constant": 4.006, "hse06_gap_between_levels_at_gamma_ev": 1.834, "failures": [], "structure_from_the_learned_potential": {"cubic_cell_side_angstrom": 12.108, "positions_angstrom": {"C": [[10.65, 6.679, 4.274], [6.598, 6.74, 9.851], [4.782, 9.215, 5.111], [11.558, 7.492, 10.682], [6.661, 10.222, 2.605], [8.775, 11.381, 7.839], [6.745, 5.643, 0.669]], "H": [[3.155, 5.185, 4.48], [0.382, 0.429, 2.497], [9.808, 0.932, 0.977], [3.675, 3.085, 1.958], [9.129, 0.349, 10.477], [10.932, 10.958, 9.341], [2.776, 0.995, 2.648], [9.718, 2.245, 10.973], [2.198, 9.834, 4.384], [3.043, 2.019, 7.449], [0.945, 4.294, 0.758], [11.344, 0.254, 7.48], [0.769, 10.171, 5.953], [4.944, 1.071, 1.633], [2.52, 0.433, 5.805], [6.061, 6.054, 7.34], [2.943, 10.459, 9.031], [10.508, 10.65, 2.126], [1.271, 11.595, 4.489], [5.456, 3.416, 4.861], [3.04, 3.774, 9.139], [0.784, 3.677, 7.923], [8.213, 5.96, 5.35], [4.767, 11.887, 10.481], [0.151, 9.359, 0.69], [4.196, 11.206, 3.426], [2.096, 5.583, 10.703], [4.522, 4.123, 12.013], [3.934, 4.137, 6.94], [9.296, 7.908, 6.135], [11.612, 2.367, 1.023], [4.367, 9.869, 1.159], [6.299, 3.626, 2.454], [0.383, 9.818, 9.857], [1.652, 3.383, 3.496], [8.196, 6.637, 7.519], [7.57, 3.635, 5.847]], "N": [[4.877, 9.258, 10.257], [8.348, 3.037, 0.97], [8.8, 8.589, 9.072], [8.112, 4.281, 10.531], [2.273, 7.439, 5.492], [1.222, 6.29, 3.071], [11.265, 6.889, 1.221], [1.811, 7.308, 0.516], [7.121, 10.88, 9.846], [3.938, 5.81, 1.889], [6.377, 8.423, 0.224], [2.297, 8.113, 10.02], [11.301, 5.683, 7.185], [0.79, 4.801, 5.468], [0.775, 8.32, 7.784], [3.375, 7.97, 2.974], [12.012, 1.871, 4.749], [8.517, 4.927, 2.988], [11.243, 4.451, 2.63], [3.774, 8.312, 7.734], [9.04, 4.235, 7.863], [10.679, 11.906, 4.378], [9.541, 2.2, 3.323], [2.179, 5.877, 7.8], [6.652, 8.928, 7.746], [9.326, 1.723, 6.161], [10.579, 4.485, 11.97], [9.089, 6.758, 11.3], [4.312, 6.692, 11.417], [9.292, 9.309, 4.002], [10.092, 4.067, 5.171]], "Si": [[7.49, 7.581, 8.465], [0.193, 0.309, 3.962], [2.263, 7.538, 7.222], [9.816, 3.879, 3.437], [4.033, 1.783, 2.565], [7.645, 11.849, 2.906], [3.097, 8.69, 4.508], [3.495, 9.12, 9.272], [4.836, 5.462, 0.444], [7.634, 5.838, 11.117], [7.607, 3.807, 8.907], [5.964, 7.62, 4.834], [9.92, 5.662, 8.201], [7.795, 8.504, 3.411], [3.572, 4.808, 8.221], [4.853, 7.02, 2.858], [9.188, 3.45, 11.598], [0.201, 7.943, 0.299], [2.489, 6.833, 2.016], [10.634, 11.125, 7.897], [5.825, 5.433, 8.694], [5.84, 9.98, 0.907], [0.659, 8.41, 9.537], [8.789, 1.563, 1.856], [8.949, 3.405, 6.311], [5.528, 7.828, 10.945], [1.195, 3.01, 4.857], [8.036, 0.687, 6.817], [7.435, 4.296, 1.785], [5.684, 10.757, 10.78], [7.819, 9.986, 8.565], [8.708, 6.351, 3.994], [5.231, 8.606, 6.792], [11.129, 5.367, 5.485], [9.829, 7.501, 9.906], [11.871, 9.39, 6.702], [6.595, 0.326, 4.945], [11.688, 3.83, 1.067], [5.424, 10.609, 4.038], [10.298, 8.362, 5.12], [4.961, 2.019, 4.716], [9.706, 10.879, 3.372], [11.619, 6.161, 2.755], [1.919, 5.967, 4.626], [2.98, 1.833, 5.981], [10.597, 6.197, 11.884], [6.751, 7.359, 1.522], [2.637, 6.881, 11.158], [8.069, 0.199, 9.443], [6.686, 1.754, 8.457], [10.288, 1.462, 4.746], [0.799, 5.005, 7.298]]}}, "structure_relaxed_by_dft": {"cubic_cell_side_angstrom": 12.108, "positions_angstrom": {"C": [[10.696, 6.644, 4.306], [6.597, 6.738, 9.874], [4.769, 9.253, 5.094], [11.568, 7.515, 10.69], [6.399, 10.503, 2.493], [8.772, 11.367, 7.82], [6.763, 5.709, 0.712]], "H": [[3.184, 5.116, 4.48], [0.348, 0.394, 2.459], [9.761, 0.941, 0.947], [3.712, 3.184, 1.975], [9.18, 0.345, 10.447], [10.846, 10.82, 9.364], [2.833, 1.056, 2.591], [9.704, 2.234, 10.972], [2.122, 9.819, 4.435], [3.023, 2.009, 7.396], [0.959, 4.281, 0.739], [11.371, 0.195, 7.576], [0.774, 10.206, 5.974], [5.013, 1.186, 1.568], [2.604, 0.406, 5.708], [6.028, 6.121, 7.365], [2.912, 10.454, 8.975], [10.449, 10.551, 2.133], [1.264, 11.536, 4.455], [5.496, 3.477, 4.847], [3.061, 3.79, 9.169], [0.813, 3.629, 7.961], [8.311, 5.867, 5.453], [4.726, 11.899, 10.34], [0.116, 9.381, 0.733], [3.983, 11.312, 3.611], [2.129, 5.589, 10.72], [4.55, 4.166, 12.007], [3.985, 4.134, 6.962], [9.383, 7.831, 6.218], [11.617, 2.336, 1.018], [4.227, 9.823, 1.028], [6.285, 3.664, 2.466], [0.39, 9.817, 9.825], [1.648, 3.348, 3.466], [8.169, 6.627, 7.535], [7.603, 3.653, 5.825]], "N": [[4.882, 9.271, 10.208], [8.335, 3.057, 0.982], [8.784, 8.591, 9.09], [8.106, 4.297, 10.542], [2.288, 7.398, 5.482], [1.246, 6.268, 3.072], [11.282, 6.869, 1.235], [1.802, 7.331, 0.511], [7.113, 10.901, 9.827], [3.956, 5.878, 1.884], [6.387, 8.524, 0.209], [2.311, 8.116, 10.011], [11.329, 5.642, 7.202], [0.822, 4.735, 5.48], [0.784, 8.306, 7.759], [3.345, 8.023, 2.964], [12.02, 1.809, 4.736], [8.544, 4.891, 3.034], [11.255, 4.43, 2.623], [3.775, 8.283, 7.72], [9.039, 4.246, 7.872], [10.651, 11.865, 4.346], [9.553, 2.166, 3.32], [2.2, 5.852, 7.798], [6.65, 8.906, 7.735], [9.341, 1.705, 6.171], [10.574, 4.471, 11.984], [9.099, 6.771, 11.33], [4.33, 6.743, 11.436], [9.274, 9.277, 4.077], [10.139, 4.02, 5.177]], "Si": [[7.477, 7.57, 8.482], [0.172, 0.247, 3.926], [2.276, 7.509, 7.205], [9.848, 3.832, 3.444], [4.087, 1.859, 2.521], [7.589, 11.879, 2.88], [3.073, 8.705, 4.513], [3.496, 9.123, 9.241], [4.863, 5.504, 0.454], [7.631, 5.858, 11.155], [7.607, 3.804, 8.921], [5.923, 7.63, 4.824], [9.94, 5.66, 8.228], [7.847, 8.304, 3.513], [3.598, 4.804, 8.237], [4.845, 7.114, 2.821], [9.176, 3.442, 11.607], [0.188, 7.965, 0.326], [2.492, 6.859, 2.013], [10.618, 11.063, 7.918], [5.832, 5.447, 8.704], [5.699, 10.066, 0.852], [0.682, 8.409, 9.517], [8.761, 1.564, 1.86], [8.972, 3.391, 6.315], [5.549, 7.873, 10.955], [1.204, 2.952, 4.825], [8.027, 0.683, 6.802], [7.44, 4.33, 1.814], [5.641, 10.794, 10.722], [7.8, 9.99, 8.55], [8.768, 6.267, 4.086], [5.222, 8.596, 6.762], [11.172, 5.323, 5.493], [9.824, 7.565, 9.975], [11.888, 9.386, 6.699], [6.595, 0.348, 4.937], [11.703, 3.806, 1.062], [5.302, 10.711, 4.0], [10.318, 8.328, 5.149], [5.004, 2.078, 4.683], [9.641, 10.833, 3.363], [11.642, 6.137, 2.772], [1.959, 5.925, 4.616], [3.017, 1.821, 5.926], [10.603, 6.18, 11.907], [6.766, 7.483, 1.533], [2.654, 6.903, 11.168], [8.101, 0.204, 9.432], [6.686, 1.748, 8.474], [10.285, 1.418, 4.741], [0.825, 4.953, 7.315]]}}, "run_times": ["melt and quenches on learned NEPs in LAMMPS, and an anneal on PET-MAD-S 1.6, 6 runs (122 to 127 atoms): 6,222 to 6,476 s each on 4 vCPUs (AMD EPYC).", "r²SCAN+rVV10 relaxation in VASP, 6 runs (122 to 127 atoms): 825 to 2,055 s each on 16 vCPUs (AMD EPYC, Intel Xeon).", "r²SCAN response to a field in VASP, 4 runs (122 to 127 atoms): 779 to 2,427 s each on 16 vCPUs (AMD EPYC, Intel Xeon).", "r²SCAN response to a field in VASP (again, by damped steps, as the Born charges had missed their sum rule), 3 runs (122 to 127 atoms): 3,155 to 8,214 s each on 16 vCPUs (AMD EPYC).", "r²SCAN+rVV10 force constants in VASP, 4 runs (122 to 127 atoms): 869 to 928 s each on 16 vCPUs (AMD EPYC).", "r²SCAN+rVV10 elastic constants in VASP, 6 runs (122 to 127 atoms): 1,545 to 2,077 s each on 16 vCPUs (AMD EPYC).", "HSE06 levels in VASP, 4 runs (122 to 127 atoms): 114 to 218 s each on 16 vCPUs (AMD EPYC).", "r²SCAN optical spectrum in VASP, 4 runs (122 to 127 atoms): 632 to 1,231 s each on 16 vCPUs (AMD EPYC)."]}